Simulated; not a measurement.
{"formula": "Rb3NiH5", "space_group": "P4/mbm", "property": "band gap", "method": {"name": "HSE06, without phonons or spin–orbit coupling, but for the values that name the coupling", "program": "dft", "known_error": "In our tests on eight compounds of Cr, Fe, Co or Ni without moments, HSE06's gap was always wider than the measured one, by 0.5 to 2.3 eV, about as much as it lay above plain r²SCAN's."}, "notes": ["HSE06's band edges were sought on its k-mesh, at points where the ground state's bands lie at or near their edges, and where its own levels pointed to a narrower gap. So a place that symmetry doesn't fix is usually taken from those bands, and is only rough.", "Coordinates of k are in the reciprocal axes of the conventional cell."], "values": {"band_gap_eV": 3.68, "gap_type": "indirect", "valence_top_at": "A", "conduction_bottom_at": "near k = (0.33, 0.33, 0)", "least_direct_gap_eV": 3.74, "least_direct_gap_at": "near k = (0.33, 0.33, 0)", "band_gap_with_spin_orbit_eV": 3.66}, "structure": {"cell": {"a": 7.627, "c": 5.885}, "sites": [["Rb", "2a", 0, 0, 0], ["Rb", "4h", 0.1826, 0.6826, 0.5], ["Ni", "2d", 0, 0.5, 0], ["H", "2b", 0, 0, 0.5], ["H", "8k", 0.399, 0.899, 0.1821]], "relaxed_in": "r²SCAN", "starting_structure": "a guess, made by putting other elements into another crystal's structure, and relaxing or resizing it with learned potentials"}, "ground_state": {"method": "r²SCAN", "program": "dft", "energy_above_hull_meV_per_atom": 17, "band_gap_eV": 2.26, "magnetic_order": "none"}, "notes_on_the_results": {"notes": ["The gap with spin–orbit coupling is HSE06's, less the 0.02 eV that the coupling takes from the gap in r²SCAN on this structure."]}, "run_times": {"this_property": ["HSE06 single point with band energies (18 atoms, 36 k-points, bands at 4 k-points): 18 s on 16 vCPUs (Intel Xeon).", "r²SCAN+SOC single point with band energies (18 atoms, 36 k-points, with a search for the band edges over many further k-points): 7 s on 16 vCPUs (AMD EPYC).", "Together these used 6.7 vCPU-minutes.", "Of these, the runs added for a study of the band edges with spin–orbit coupling (methods run: r²SCAN+SOC) used 1.9 vCPU-minutes.", "A calculation may also rest on runs that weren't added for it."]}}